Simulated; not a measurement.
{"formula": "VPd9Bi2", "space_group": "P4/mmm", "property": "altermagnetism and spin splitting", "method": {"name": "r²SCAN", "program": "dft", "known_error": "Its classing of a given order agreed with a second analysis for all 137 antiferromagnets in our tests, so it is as sure as the calculated order and structure."}, "notes": ["In the calculated order, spins are opposed in all of the V–V pairs at 4.03 Å and in none at 5.70 Å. The real crystal's pattern can be another.", "The values leave out spin–orbit coupling.", "The remaining notes are on the crystal's structure and ground state.", "r²SCAN can give a metal moments that are too large, or that the real one lacks, and can choose the wrong order."], "values": {"is_altermagnet": false, "largest_spin_moment_within_a_sphere_μB": 1.92}, "structure": {"cell": {"a": 4.031, "c": 12.088}, "sites": [["V", "1a", 0, 0, 0], ["Pd", "1c", 0.5, 0.5, 0], ["Pd", "2e", 0, 0.5, 0.5], ["Pd", "2h", 0.5, 0.5, 0.3289], ["Pd", "4i", 0, 0.5, 0.1526], ["Bi", "2g", 0, 0, 0.3257]], "relaxed_in": "r²SCAN", "starting_structure": "a calculated one from the Alexandria database"}, "ground_state": {"method": "r²SCAN", "program": "dft", "energy_above_hull_meV_per_atom": 18, "magnetic_order": "antiferromagnetic"}, "notes_on_the_results": {"notes": ["It isn't an altermagnet, since a translation takes one spin's atoms to the other's, which makes the two spins' bands the same at every k-point. None of the orders that were searched is one."]}}